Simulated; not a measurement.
{"formula": "CeAu2In", "space_group": "Fm-3m", "property": "a calculation that gave no result", "of": {"calculation": "magnetocrystalline anisotropy", "settings": {"functional": "r2SCAN", "self-consistent": false}}, "method": {"name": "magnetocrystalline anisotropy, for the crystal as relaxed in r²SCAN", "program": "dft"}, "notes": ["The remaining notes are on the crystal's structure and ground state.", "r²SCAN leaves the 4f electron of trivalent Ce at the Fermi level, which can make an insulator a metal. A partly filled 4f shell has several states in r²SCAN, and a calculation can end in one that is up to 0.1 eV per atom above the lowest.", "r²SCAN can give a metal moments that are too large, or that the real one lacks, and can choose the wrong order."], "caution": "The crystal's structure or ground state is in some doubt; see the notes after the results.", "structure": {"cell": {"a": 7.119}, "sites": [["Ce", "4a", 0, 0, 0], ["Au", "8c", 0.25, 0.25, 0.25], ["In", "4b", 0.5, 0.5, 0.5]], "relaxed_in": "r²SCAN", "starting_structure": "a measured one from the Crystallography Open Database"}, "ground_state": {"method": "r²SCAN", "program": "dft", "energy_above_hull_meV_per_atom": 1, "magnetic_order": "antiferromagnetic", "kind_of_order_is_decided_in_this_method": false}, "notes_on_the_results": {"notes": ["The anisotropy is not settled, since the spins' response to spin–orbit coupling could not be solved.", "The remaining notes are on the crystal's structure and ground state.", "One compound that might be among its lowest competing phases, Ce₂Au₃In₅ (space group Pnma, with 80 atoms in its primitive cell), went uncalculated, so the energy above the hull may be too low.", "The magnetic order is undecided, since the lowest states are too close to rank with confidence."]}, "run_times": {"this_calculation": ["r²SCAN single point with force-theorem magnetic anisotropy, stopped by an error (8 atoms, 216 k-points, spin-polarised): 33 s on 16 vCPUs (AMD EPYC)."]}}